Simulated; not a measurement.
{"formula": "SrGa2As2", "space_group": "P2/m", "property": "doping limits", "method": {"name": "r²SCAN supercells of the charged native defects, at one k-point, corrected for their size, and set against HSE06's band edges", "program": "VASP 6.6.1, with our DFT code for the band edges and the permittivity, and pydefect 0.10.1 for the correction", "known_error": "Where two crystals' limits differed by 0.75 eV or more, the one with the lower value had reached the higher measured carrier density in 26 of 26 p-type pairs, mostly against three oxides, and 36 of 47 n-type ones, and in wide gaps the limits can be too hopeful by 0.7 eV or more."}, "notes": ["A limit is the Fermi level at which the first of these native defects costs nothing, and says nothing of whether a dopant dissolves or is shallow."], "values": {"host_band_gap_eV": 0.83, "p_type_limit_above_valence_band_eV": -1.16, "n_type_limit_below_conduction_band_eV": 0.06, "growth_for_these_limits": "the best for each doping"}, "structure": {"cell": {"a": 9.621, "b": 4.056, "c": 12.559, "beta": 95.84}, "sites": [["Sr", "1a", 0, 0, 0], ["Sr", "1g", 0.5, 0, 0.5], ["Sr", "2n", 0.2011, 0.5, 0.2758], ["Ga", "2m", 0.1077, 0, 0.5633], ["Ga", "2m", 0.4, 0, 0.0533], ["Ga", "2n", 0.196, 0.5, 0.8238], ["Ga", "2n", 0.3932, 0.5, 0.7198], ["As", "2m", 0.0522, 0, 0.7576], ["As", "2m", 0.4504, 0, 0.2536], ["As", "2n", 0.244, 0.5, 0.0236], ["As", "2n", 0.2594, 0.5, 0.5343]], "relaxed_in": "r²SCAN", "starting_structure": "a calculated one from the Materials Project"}, "ground_state": {"method": "r²SCAN", "program": "our DFT code", "energy_above_hull_meV_per_atom": 0, "magnetic_order": "none"}, "notes_on_the_results": {"notes": ["The limits are from vacancies of Sr, Ga and As; the vacancy of a whole Ga₂ group; interstitial Sr, Ga and As; the antisites Sr on Ga, Sr on As, Ga on Sr, Ga on As, As on Sr and As on Ga. Of the sites of Ga and As, only three each were calculated. Net charges are in brackets, with any spin. The elements' usual charges are no guide here, so each is taken with its electrons paired at growing charges of both signs, up to one that is too great for it, and beyond 4 only as far as its ions' full charges lead. One that involves only Sr keeps its usual charge, though. Unpaired electrons are tried where one of those states has a level for them. A listed state needn't be the defect's stable one anywhere in the gap, and at a high charge may include carriers that the host traps beside it. A defect that rebuilds its bonds in a way that wasn't calculated may cost less, which would make a limit too hopeful. No group was calculated as an interstitial. The supercell has 60 atoms, and its images lie 9.6 Å apart. There, at one mean-value k-point, away from Γ, VASP relaxed 274 defect structures with PBEsol, and then, with r²SCAN, each defect's best at each charge that it held. A relaxation stops, often at its first step in the second functional, once it is predicted to gain under 4 meV more in the first or 8 meV in the second, and that gain is counted. One that runs out of steps may have up to 50 meV left. The size correction (after Kumagai and Oba) uses a static permittivity of 16.7 to 18.6 by axis.", "Aligned by the mean electrostatic potential, HSE06's valence-band top lies 0.13 eV below r²SCAN's, and its conduction-band bottom 0.13 eV above r²SCAN's, whose gap is 0.57 eV with the supercell's settings. The chemical potentials are bounded by the crystal's competing phases, calculated in our DFT code with r²SCAN at 0 K. Any lower form of its own formula is ignored.", "p-type limit: −1.16 eV, counted from the valence-band top into the gap, and so inside the band. Only with the Fermi level there would Ga on As (4+) and As on Ga (2+) cost nothing. This is in the growth that favours p-type doping most, with chemical potentials, counted from the elements at 0 K, of −2.13 eV for Sr, −0.11 eV for Ga and −0.80 eV for As, in equilibrium with solid GaAs from the Materials Project.", "In that growth, with the Fermi level at the valence-band top, the formation energies, in the order in which the donors would pin it, are 4.66 eV for Ga on As (4+), 2.33 eV for As on Ga (2+), 3.52 eV for interstitial Ga (3+), 4.78 eV for Sr on As (4+, spin 1/2), 3.60 eV for the As vacancy (3+), 6.05 eV for Sr on As (5+), 3.76 eV for Sr on As (3+), 2.76 eV for Ga on As (2+), 2.81 eV for the As vacancy (2+, spin 1/2), 2.86 eV for interstitial Ga (2+, spin 1/2), 3.15 eV for interstitial Sr (2+), 4.79 eV for interstitial As (3+), 1.68 eV for Sr on Ga (+), 3.71 eV for Sr on As (2+, spin 1/2), 4.04 eV for interstitial As (2+, spin 1/2), 2.09 eV for Ga on As (+, spin 1/2), 2.12 eV for Ga on Sr (+), 2.18 eV for the As vacancy (+), 2.24 eV for As on Ga (+, spin 1/2), 2.34 eV for interstitial Ga (+), 2.59 eV for interstitial As (+), 3.24 eV for As on Sr (+), 3.84 eV for Sr on As (+) and 3.88 eV for interstitial Sr (+, spin 1/2). Where a defect costs more at a greater charge, by these energies it never takes that charge with the Fermi level in the gap. Ga on As (4+) has 3 Ga at 2.49 to 2.61 Å, where As had 3 Ga at 2.52 Å, and lies 1.1 Å off the site.", "n-type limit: 0.06 eV, counted from the conduction-band bottom into the gap. With the Fermi level there, the Sr vacancy (2−) costs nothing. By HSE06's edges that is too near the edge to tell whether n-type doping is hindered. This is in the growth that favours n-type doping most, with chemical potentials, counted from the elements at 0 K, of −1.92 eV for Sr, −0.12 eV for Ga and −0.89 eV for As, in equilibrium with solid SrGa₄ from the Materials Project and solid Sr₃GaAs₃ from the Materials Project.", "In that growth, with the Fermi level at the conduction-band bottom, the formation energies, in the order in which the acceptors would pin it, are −0.11 eV for the Sr vacancy (2−), 0.29 eV for Ga on As (2−), 0.89 eV for the Ga vacancy (3−), 1.32 eV for the Ga₂ vacancy (4−), 1.06 eV for the Ga vacancy (2−, spin 1/2), 1.64 eV for the As vacancy (3−), 1.88 eV for the Ga₂ vacancy (3−, spin 1/2), 0.70 eV for Ga on As (−, spin 1/2), 2.30 eV for As on Sr (3−), 0.78 eV for Ga on Sr (−), 0.83 eV for the Sr vacancy (−, spin 1/2), 4.18 eV for As on Sr (5−), 1.74 eV for the As vacancy (2−, spin 1/2), 3.80 eV for As on Sr (4−, spin 1/2), 3.30 eV for interstitial Ga (3−), 2.34 eV for As on Ga (2−), 2.38 eV for As on Sr (2−, spin 1/2), 3.74 eV for interstitial As (3−), 2.59 eV for interstitial Ga (2−, spin 1/2), 2.68 eV for the Ga₂ vacancy (2−), 1.40 eV for the Ga vacancy (−), 1.40 eV for Sr on Ga (−), 4.59 eV for Sr on As (3−), 3.06 eV for interstitial As (2−, spin 1/2), 3.77 eV for Sr on As (2−, spin 1/2), 1.94 eV for the As vacancy (−), 2.02 eV for interstitial Ga (−), 2.35 eV for As on Ga (−, spin 1/2), 2.46 eV for interstitial As (−), 2.86 eV for As on Sr (−), 3.50 eV for Sr on As (−) and 3.69 eV for the Ga₂ vacancy (−, spin 1/2). Where a defect costs more at a greater charge, by these energies it never takes that charge with the Fermi level in the gap. For a lower form of Sr on As (3−) there is only a rough estimate from PBEsol, by which it would pin the Fermi level later. Around the Sr vacancy (2−), its 6 nearest As (at first 3.09 to 3.14 Å away) move about 0.05 Å inwards, and its 4 nearest Ga (at first 3.66 Å away) move about 0.05 Å inwards.", "The Ga vacancy (+), the Ga₂ vacancy (2+), the Ga₂ vacancy (+), Sr on Ga (3+), Sr on Ga (2+), Ga on Sr (3+), Ga on Sr (2+), Ga on As (6+), Ga on As (3+), Ga on As (5+), As on Sr (3+), As on Sr (2+), As on Ga (4+) and As on Ga (3+) are left out, since each doesn't hold that charge here, and takes electrons from the valence band or from distant atoms. The Ga₂ vacancy (6−), the Ga₂ vacancy (5−), Sr on Ga (3−), Sr on Ga (2−), Ga on Sr (3−), Ga on Sr (2−), Ga on As (4−), Ga on As (3−), As on Ga (4−) and As on Ga (3−) are left out, since each doesn't hold that charge here, and gives electrons to the conduction band or to distant atoms. Whether a defect holds a charge was tested only in PBEsol or r²SCAN, so a state that is left out might be held with the Fermi level between r²SCAN's band edge and HSE06's. Both limits lie beyond r²SCAN's own band edges, so such a state could pin the Fermi level sooner. A hole or an electron in a wide orbital that is made of a band's own states is taken to move with that band's edge from r²SCAN to HSE06. The formation energies above include that change, which is 0.26 eV for the As vacancy (3+), 0.13 eV for the As vacancy (2+, spin 1/2), 0.13 eV for interstitial Sr (+, spin 1/2), 0.26 eV for interstitial Ga (3+), 0.13 eV for interstitial Ga (2+, spin 1/2), 0.26 eV for interstitial As (3+), 0.13 eV for interstitial As (2+, spin 1/2), 0.26 eV for Sr on As (5+), 0.13 eV for Sr on As (4+, spin 1/2), 0.26 eV for Ga on Sr (+), 0.26 eV for Ga on As (2+), 0.52 eV for Ga on As (4+), 0.13 eV for Ga on As (+, spin 1/2), 0.13 eV for the Sr vacancy (−, spin 1/2), 0.26 eV for the Ga₂ vacancy (2−), 0.39 eV for the Ga₂ vacancy (−, spin 1/2), 0.13 eV for the Ga₂ vacancy (3−, spin 1/2), 0.25 eV for interstitial Ga (3−), 0.13 eV for interstitial Ga (2−, spin 1/2), 0.25 eV for interstitial As (3−), 0.13 eV for interstitial As (2−, spin 1/2), 0.25 eV for Sr on As (3−), 0.13 eV for Sr on As (2−, spin 1/2) and 0.13 eV for As on Sr (4−, spin 1/2). Far inside a band, a charge state that wasn't calculated can form first. So may one that the defect doesn't hold at the band's edge. Such a limit can therefore be too hopeful, by up to about 1 eV.", "The remaining notes are on the crystal's structure and ground state.", "At its size, the gap in r²SCAN is typically 20 to 40% too narrow, by our tests, and can be under half the real one."]}, "run_times": {"this_property": ["Our DFT code, r²SCAN single point (20 atoms, 24 k-points): 19 s on 4 vCPUs (Intel Xeon 6975P-C).", "Our DFT code, HSE06 single point with band energies (20 atoms, 36 k-points, bands at 2 k-points): 31 min on 32 vCPUs (AMD EPYC).", "Our DFT code, r²SCAN single point with band energies (20 atoms, 48 k-points, bands at 4 k-points): 12 s on 16 vCPUs (AMD EPYC).", "Our DFT code, r²SCAN DFPT Γ-point phonons, permittivity and Born charges with their ground state (20 atoms, 84 k-points, further k-points of its own for the field's response): 9.8 min on 16 vCPUs (AMD EPYC).", "pydefect, finite-size charge corrections, 333 runs: 2 to 3 s each on 4 vCPUs, summing to 11 min.", "Its runs, timed or not, include those on the perfect crystal, and any on an element, but not those behind its hull of competing phases."]}}